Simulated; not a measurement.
{"formula": "Ho2SiO5", "space_group": "P2_1/c", "property": "relaxed structure and formation energy", "method": {"name": "r²SCAN", "program": "our DFT code", "known_error": "On compounds of trivalent lanthanides with 4f in the core in our tests, it missed measured volumes by 1.5% and five formation enthalpies by 0.1 eV per atom on average. Its competing phases and elements may have used any of our builds. Put on one zero, their energies agreed within 0.13 meV per atom in nine of ten, but about one magnetic run in fifty ended in another state."}, "notes": ["A learned potential took the relaxation's first steps, and DFT finished it. No distortion of lower symmetry was looked for, except any that an order of spins or orbitals brings, so the crystal may be unstable against one.", "The hull is built from a list of measured and predicted phases of these elements, in the same method. Most of those were relaxed by a learned potential and then loosely by DFT, which in a few left the potential's cell as it was.", "A label such as Ho1 counts that element's sites, in the structure's order.", "A real form can lie above another if it is made at high pressure or temperature. DFT can also misrank two forms, as r²SCAN puts rutile above anatase, and hcp Co above bcc.", "Ho is calculated as trivalent, with its 4f electrons held in the core, so their moment and levels are left out. Its PAW file is pslibrary's, regenerated with an added f projector that was set by agreement with VASP.", "Holding 4f in the core leaves false steps in formation energy from one lanthanide to the next. In our tests against measurement, and relative to La₂O₃, the sesquioxides in plain r²SCAN are bound too weakly by 0.4 eV for each Pr, 0.25 for Nd and 0.1 for Sm, and too strongly by up to 0.1 for Tb to Er and 0.2 for Tm. Gd's and Lu's, with 4f in the valence, are 0.15 and 0.2 too weak on that scale. The steps are smaller in alloys. The energy above the hull mostly cancels these steps. A frozen 4f shell overstates the lanthanides' contraction. In our r²SCAN tests against measured cells, insulators' volumes were typically 2% too large with Pr or Nd and 1 to 2% too small with Dy to Tm, against 0.5% too large with Y, La or Lu.", "The gap in r²SCAN is usually too narrow, but the 4f levels that are left out, above all Pr's and Tb's, can really lie inside a wide gap, and make the real one narrower still."], "structure": {"cell": {"a": 9.008, "b": 6.806, "c": 6.653, "beta": 105.77}, "sites": [["Ho", "4e", 0.0286, 0.125, 0.232], ["Ho", "4e", 0.3745, 0.139, 0.0573], ["Si", "4e", 0.2993, 0.5893, 0.0259], ["O", "4e", 0.1141, 0.1184, 0.9391], ["O", "4e", 0.1142, 0.6357, 0.9908], ["O", "4e", 0.2916, 0.0716, 0.3372], ["O", "4e", 0.3749, 0.0508, 0.7248], ["O", "4e", 0.3953, 0.7153, 0.5187]], "relaxed_in": "r²SCAN", "before_relaxation": {"source": "a measured one from the Crystallography Open Database", "space_group": "P2_1/c", "cell": {"a": 9.041, "b": 6.889, "c": 6.676, "beta": 106.38}, "sites": [["Ho", "4e", 0.0257, 0.1255, 0.233], ["Ho", "4e", 0.3784, 0.1398, 0.0674], ["Si", "4e", 0.2991, 0.5886, 0.0309], ["O", "4e", 0.1148, 0.1194, 0.9404], ["O", "4e", 0.1148, 0.6353, 0.992], ["O", "4e", 0.2922, 0.0711, 0.3437], ["O", "4e", 0.3748, 0.0471, 0.7329], ["O", "4e", 0.3975, 0.7203, 0.5257]]}}, "values": {"formation_energy_eV_per_atom": -3.687, "energy_above_hull_meV_per_atom": 11, "band_gap_eV": 5.44, "gap_is_direct": false, "least_direct_gap_eV": 5.61, "density_g_per_cm3": 7.41, "volume_Å3_per_atom": 12.27, "magnetic_order_without_4f_moments": "none", "dimensions_of_bonding": 3, "is_polar": false, "nearest_neighbours_Å": {"Si–O": 1.59, "Ho–O": 2.21}, "neighbours": {"Ho1": "7 O at 2.21 to 2.52 Å", "Ho2": "8 O at 2.23 to 2.66 Å [1 more O at 3.17 Å]", "Si": "4 O (1 at 1.59, 1 at 1.62 and 2 at 1.65 Å) [SiO₄ tetrahedron, angles 99 to 116°]", "O1": "4 Ho at 2.21 to 2.28 Å", "O2, O3 and O4": "1 Si at 1.62 to 1.65 Å and 3 Ho at 2.23 to 2.66 Å", "O5": "1 Si at 1.59 Å and 2 Ho at 2.32 and 2.44 Å"}, "shortest_distances_of_other_pairs_Å": {"Ho–Si": 3.05, "Ho–Ho": 3.2, "Si–Si": 3.92}, "lowest_mixture_of_other_formulas": [{"formula": "Ho2Si2O7", "space_group": "C2/m", "share_of_atoms": 0.688, "formation_energy_eV_per_atom": -3.536, "structure_is_by_analogy": true}, {"formula": "Ho2O3", "space_group": "Ia-3", "share_of_atoms": 0.312, "formation_energy_eV_per_atom": -3.946, "structure_is_from": "the Materials Project"}], "energy_above_that_mixture_meV_per_atom": -23}, "measured": ["Measured at an unlisted temperature: a = 9.041 Å, b = 6.889 Å, c = 6.676 Å and β = 106.38° (Hartenbach et al., Zeitschrift für anorganische und allgemeine Chemie 628, 2907, 2002; COD 1531330). The relaxed volume is 1.6% smaller. In the measured cell, the relaxed fractional coordinates put every atom within 0.07 Å of its measured place.", "Measured: volume 12.47 Å³/atom (diffraction)."], "notes_on_the_results": {"notes": ["Through its 7 O, Ho1 shares edges with 8 Ho and 1 Si, and corners with 1 Ho and 2 Si. Through its 8 O, Ho2 shares a face with 1 Ho, edges with 4 Ho and 1 Si, and corners with 3 Ho and 5 Si. Through its 4 O, Si shares edges with 2 Ho, and corners with 7 Ho.", "The formation energy is relative to hcp Ho (taken without spin, though weak 5d moments would lower that metal by about 20 meV per atom in r²SCAN with 4f frozen), diamond Si and O₂ molecules.", "The crystal lies 11 meV per atom above another structure of this formula, one built by analogy with a form of Dy₂SiO₅, in space group C2/c. That structure has a formation energy of −3.698 eV per atom and 13.1 Å³ per atom, and is listed with 32 atoms in its primitive cell. On its own mesh of k-points, that structure's gap is 5.4 eV in r²SCAN.", "The relaxed crystal is itself among the listed phases, one from the Materials Project, and the Materials Project or the COD lists a sample in its space group.", "No moments survive from a start with parallel spins.", "The band gap is indirect, from a point near k = (0, 0.47, 0) to Γ. The least direct gap lies at Γ. Here k is in the reciprocal axes of the conventional cell."]}, "run_times": {"relaxation_and_ground_state": ["The learned potential PET-OMat, first guess at the structure, which DFT may not use (32 atoms): 11 s on 4 vCPUs (Intel Xeon).", "Our DFT code, r²SCAN single point, 2 runs (32 atoms): 10 s (24 k-points, spin-polarised) and 15 s (96 k-points) on 16 vCPUs (AMD EPYC).", "Our DFT code, r²SCAN relaxation (32 atoms, 24 k-points, 6 steps): 12 s on 16 vCPUs (AMD EPYC).", "Our DFT code, r²SCAN single point with band energies, 3 runs (32 atoms, 24 k-points): from 9 s (bands at 10 k-points) to 24 s (bands at 84 k-points) on 16 vCPUs (AMD EPYC), summing to 43 s.", "Together these used 22 vCPU-minutes."]}}